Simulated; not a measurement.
{"title": "The resistivity that dilute Ir adds to Rh", "method": "Plane-wave PAW DFT in our DFT code, at 570 eV with a Fermi–Dirac smearing of 0.1 eV. In a small cell of 64 sites, r²SCAN relaxed each defect from one or more shaken starts with no symmetry, and the lowest end was searched for lower electronic and magnetic states in each functional but LAK, which is run without spin, and only where r²SCAN finds no moment. A moment that gains under 0.01 eV is dropped. That form, and up to two within 0.2 eV of it, were then relaxed with their symmetry held in a large cell of 216 sites at the crystal's own lattice, which chose between them. The resistivity is that of a lone defect in the infinite metal, to all orders in the large cell's self-consistent potential (on 4×4×4 k-points), and is averaged over its equivalent sites and orientations. One at.% is one defect for each 100 of the crystal's atoms. PBEsol, RPBE and LAK take the same structure, scaled to their own volume of the crystal. It's the cold, dilute limit, with no phonons, clusters or Kondo effect, and with no spin–orbit coupling unless that is named.", "our tests": "In our r²SCAN tests on about ten symmetric defects in six good metals, a denser mesh or a smearing of 0.04 eV changed the resistivity by at most 2%, and a cell of half the size by at most 4% (or 5% for one very weak scatterer). On 28 impurities' places, about twice as many fresh starts of the same kinds found nothing lower by more than about 0.01 eV, but other kinds of start often did. The functionals' spread is no bound on the error. Where H, B, C, N, O, F, P, S, Cl or Ar stands for a host atom, it was also searched from farther off that site. That found a lower form or pair at about one site in five, as their records say. Other guests had that search only in a few roomy hosts. About 600 of the searched sites also had a wider search in VASP, which led to a still lower form or pair at about 4% of them, so some of the rest probably have one too.", "lab check": "This method passed its lab check on elemental metals. The main method differed from the measured residual resistivities of 67 solutes and vacancies, in 12 elemental metals, by 30% on average, where our limit for passing is 35%. The 6 vacancies were off by a factor of 1.6 on average (5 too high), and the 12 solutes in cobalt by a factor of 1.6 on average (11 too low). The worst was a magnetic solute, too low by a factor of 4.9 in r²SCAN, but within a quarter in three other functionals. The main method differed from 6 less certain values, among them Ru's only two, by a factor of 2.3 on average. We found no measurement for Rh, Ir or a compound.", "host": {"formula": "Rh", "structure": "fcc", "space group": "Fm-3m (225)", "a, b and c in r²SCAN, Å": [3.802, 3.802, 3.802]}, "defects": [{"defect": "Ir on the Rh site", "the added resistivity in the dilute limit, in µΩ·cm per at.%, as a mean over directions": {"r²SCAN": 0.166, "PBEsol": 0.155, "RPBE": 0.161, "LAK": 0.206}, "the methods' range, as % of their mean": 30, "that resistivity from the small cell, in r²SCAN": {"relaxed": 0.16, "with the host's atoms left on their sites": 0.142, "relaxed, with spin–orbit coupling": 0.214}, "the relaxed defect, in r²SCAN": {"nearest atoms' distances from it, Å (and those of their sites in the perfect crystal)": ["12 Rh at 2.68 (2.69)"], "largest move of a host atom, Å": 0.01, "swelling of the crystal at a fixed number of sites, Å³, from the stress": 0.5, "Bader charge, e": -0.15}, "search": {"starts": 1}, "doubts": ["Some of these results are doubtful; see the notes after them."], "notes_on_the_results": {"doubts": ["Spin–orbit coupling, which these values lack, raises the small cell's by 34%."]}}], "series": ["The resistivity of Ir in place of an atom in conductors for wiring", "The resistivity of foreign atoms on the Rh site of Rh"], "structures, in r²SCAN": {"crystal": {"primitive vectors, Å": [[0.0, 1.9011, 1.9011], [1.9011, 0.0, 1.9011], [1.9011, 1.9011, 0.0]], "atoms, Å": ["Rh 0 0 0"], "supercell, in primitive vectors": [[6, 0, 0], [0, 6, 0], [0, 0, 6]]}, "Ir on the Rh site": {"place in the crystal, Å": [0.0, 0.0, 0.0], "nearest atoms, from there": ["Ir 0 0 0", "Rh 1.898 1.898 0", "Rh -1.898 -1.898 0", "Rh 1.898 0 1.898", "Rh 0 -1.898 1.898", "Rh -1.898 0 -1.898", "Rh 0 1.898 -1.898", "Rh 0 1.898 1.898", "Rh -1.898 0 1.898", "Rh -1.898 1.898 0", "Rh 0 -1.898 -1.898", "Rh 1.898 0 -1.898", "Rh 1.898 -1.898 0", "Rh 0 0 3.809", "Rh 0 3.809 0", "Rh -3.809 0 0", "Rh 3.809 0 0", "Rh 0 -3.809 0", "Rh 0 0 -3.809"]}}, "run_times": ["r²SCAN relaxation of the perfect crystal in our DFT code (1 atoms): 4 s on 8 vCPUs (AMD EPYC).", "r²SCAN relaxations from several starts, without symmetry, in our DFT code (64 atoms): 565 s on 16 vCPUs (AMD EPYC).", "r²SCAN search for lower electronic states in our DFT code (64 atoms): 383 s on 16 vCPUs (AMD EPYC).", "PBEsol stresses of the perfect crystal, for its volume, in our DFT code (1 atoms): 6 s on 8 vCPUs (AMD EPYC).", "PBEsol search for lower electronic states in our DFT code (64 atoms): 158 s on 16 vCPUs (AMD EPYC).", "RPBE stresses of the perfect crystal, for its volume, in our DFT code (1 atoms): 6 s on 8 vCPUs (AMD EPYC).", "RPBE search for lower electronic states in our DFT code (64 atoms): 242 s on 16 vCPUs (AMD EPYC).", "r²SCAN relaxation in our DFT code (216 atoms): 147 s on 16 vCPUs (AMD EPYC).", "r²SCAN residual resistivity in our DFT code, 3 runs (64 to 216 atoms): 41 to 375 s each on 16 vCPUs (AMD EPYC).", "PBEsol residual resistivity in our DFT code (216 atoms): 243 s on 16 vCPUs (AMD EPYC).", "RPBE residual resistivity in our DFT code (216 atoms): 329 s on 16 vCPUs (AMD EPYC).", "LAK stresses of the perfect crystal, for its volume, in our DFT code (1 atoms): 7 s on 8 vCPUs (AMD EPYC).", "LAK residual resistivity in our DFT code (216 atoms): 310 s on 16 vCPUs (AMD EPYC).", "r²SCAN+SOC residual resistivity in our DFT code (64 atoms): 404 s on 16 vCPUs (AMD EPYC).", "r²SCAN single point on the perfect supercell in our DFT code, 2 runs (64 to 216 atoms): 8 to 53 s each on 16 vCPUs (AMD EPYC).", "PBEsol single point on the perfect supercell in our DFT code (216 atoms): 42 s on 16 vCPUs (AMD EPYC).", "RPBE single point on the perfect supercell in our DFT code (216 atoms): 40 s on 16 vCPUs (AMD EPYC).", "r²SCAN stresses of the perfect crystal, for its volume, in our DFT code (1 atoms): 9 s on 8 vCPUs (AMD EPYC)."]}